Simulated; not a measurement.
{"material": "amorphous SiO₂/largely crystalline HfO₂ with an oxide layer of 75% Li and 25% Pb", "family": "dipole layers between amorphous silica and largely crystalline hafnia", "design": {"dopant": "Li", "codopant": "Pb", "share": 25}, "added_cations_1e14_per_cm2": {"Li": 5.44, "Pb": 1.81}, "method": "Learned potentials made this structure. NEP89 quenched the two films, and PET-MAD relaxed them, and then, with every mass set to 25 u, melted the middle of the stack at 5000 K, held it at 3200 K for 4.5 ps, cooled it to 1400 K in 9 ps and then to 100 K, and relaxed it. r²SCAN at 500 eV (PAW, Γ point, dipole correction) then relaxed it for up to 12 steps, towards 0.12 eV/Å. Atoms tagged 0 stayed where the potentials put them, and those tagged 2 moved as one body. The undoped stacks' and crystalline oxides' values were calculated beforehand in the DFT code, with the same PAW files. A threshold shift is the vacuum step of a blank, which is the same stack with a layer of HfO₂, less this stack's.", "check_against_measurements": "This method missed its check: for six elements, differences between mean shifts were 0.32 V off, where 0.25 was allowed and predicting no change gives 0.44. That supports a large change's direction, and not its size. The other quantities are unchecked. No measured shift was compared for Li. No measured shift was compared for Pb.", "limits": "There is no silicon channel, gate metal or fixed charge, and the layer was put at the interface by hand. The potentials have no explicit long-range electrostatics. PET-MAD's energies favour large dipoles more than r²SCAN's do, so it probably exaggerates differences between layers. The slab's free faces can set its gap. The melt's height is fixed by an assumed volume for each oxide, which the added thickness mostly repeats.", "note": "This is one small glass. Its step scatters from glass to glass by 0.6 to 1.2 V, depending on the layer, so only the mean of many is a prediction. A state's shares are as the DFT code divides it among the atoms, and another division would give other shares.", "zero_of_the_shifts": "The blank only adds HfO₂ to HfO₂, which should shift nothing, yet its vacuum step lies 0.26 ± 0.05 V from that of the stack with no layer, for an unknown cause. So the zero of these shifts is unsure by about that much, and those from the blank were mostly more negative than the measured ones.", "threshold_shift_of_all_cells_V": {"mean": -0.996, "standard_error": 0.079, "cells": 126, "mean_from_the_stack_with_no_layer": -0.726}, "r2SCAN": {"vacuum_step_hafnia_less_silica_eV": -0.803, "slab_gap_eV": 4.431, "highest_filled_state_shares": {"Si": 0.01, "O": 0.92, "Hf": 0.04, "Li": 0.01, "Pb": 0.03}, "lowest_empty_state_shares": {"Si": 0.02, "O": 0.44, "Hf": 0.12, "Li": 0.03, "Pb": 0.39}, "threshold_shift_V": -0.048, "largest_force_left_eV_per_angstrom": 0.059, "dopants": {"Li": {"effective_coordination_number": 3.11, "oxygen_bond_angstrom": 1.924, "share_of_its_oxygens_on_Si": 0.59, "share_of_its_oxygens_on_Hf": 0.65}, "Pb": {"effective_coordination_number": 3.15, "oxygen_bond_angstrom": 2.388, "share_of_its_oxygens_on_Si": 0.0, "share_of_its_oxygens_on_Hf": 1.0}}, "Si_O_Si_bridges": 43, "oxygens_on_one_Si": 10, "O_O_bonds": 0}, "structure_from_the_learned_potentials": {"cell_angstrom": [10.5, 10.5, 28.0], "elements": "Si O Si O O O O O O Si O O O O Si Si O Si O Si O O O O Si O Si Si O O Si O O Si Si Si O O O Si O Si O O O Si Si Si Si O O O O O O O O O O O Si Si O O Si O O Si O O O O O O O Hf Hf O O Hf O O O Hf O O Hf O Hf O O Hf O Hf O O Hf Hf O O Hf O O Hf O O O O Hf Hf Hf O O O O O Hf O Hf O O O O O O O O Hf Hf O O O Hf Hf Hf O O O O O O Hf Hf O Li Li Li O O Pb O O O Li Li Pb Li", "tags": "0001010000110101000111100111100111110110010100100001100100011101111000111121211111212121212121111122121121212222111221222221121112212212122212221111111111111", "positions_angstrom": [[9.522, 5.212, 6.574], [1.116, 10.161, 7.784], [8.882, 2.516, 6.567], [2.145, 9.618, 12.263], [2.77, 6.05, 5.741], [8.298, 3.209, 12.54], [8.828, 3.955, 5.79], [6.67, 3.954, 9.14], [2.35, 8.626, 5.859], [1.227, 9.735, 6.195], [1.441, 7.313, 13.555], [10.105, 5.341, 12.689], [7.623, 1.512, 6.3], [4.238, 8.537, 9.91], [9.323, 7.994, 6.514], [3.377, 4.421, 9.321], [2.025, 3.406, 5.479], [4.542, 7.228, 9.024], [2.175, 1.933, 7.53], [2.97, 0.185, 11.371], [8.413, 1.166, 10.873], [0.819, 1.856, 9.676], [2.554, 1.738, 11.687], [5.944, 7.46, 8.206], [6.15, 8.318, 6.826], [4.543, 10.306, 11.63], [7.413, 7.242, 11.884], [9.775, 7.873, 9.721], [2.611, 0.062, 9.747], [8.635, 5.38, 7.941], [1.447, 2.0, 6.072], [9.452, 7.737, 14.711], [6.144, 2.316, 11.098], [9.968, 9.192, 15.18], [9.491, 4.071, 11.87], [1.476, 2.713, 10.907], [1.71, 0.561, 5.352], [4.253, 3.094, 9.533], [5.892, 7.639, 11.382], [3.375, 7.465, 6.31], [9.518, 6.581, 5.731], [7.444, 1.913, 12.006], [7.717, 8.217, 6.406], [4.206, 5.789, 9.696], [3.365, 7.484, 7.935], [2.111, 4.739, 6.455], [2.054, 8.831, 13.73], [8.258, 4.146, 8.917], [6.875, 0.624, 7.466], [3.033, 4.495, 7.751], [9.944, 7.774, 8.02], [5.413, 6.122, 15.093], [0.295, 3.069, 11.906], [5.924, 9.937, 6.918], [8.842, 2.826, 8.165], [9.514, 9.452, 10.108], [4.935, 7.755, 5.854], [0.576, 4.932, 6.954], [10.242, 9.147, 5.825], [8.479, 7.232, 10.612], [8.209, 10.368, 9.937], [5.793, 2.676, 9.581], [5.98, 1.523, 8.458], [7.341, 5.87, 12.737], [5.395, 9.116, 10.913], [9.053, 4.359, 10.321], [4.878, 8.907, 18.198], [1.67, 0.915, 8.682], [10.326, 1.927, 6.195], [8.086, 10.448, 8.311], [2.127, 4.121, 10.336], [0.707, 7.436, 10.228], [7.184, 1.408, 16.766], [3.399, 8.815, 14.581], [1.566, 4.719, 22.644], [7.308, 6.67, 14.608], [8.571, 6.164, 21.114], [10.273, 1.218, 16.997], [2.714, 1.339, 16.705], [10.388, 7.796, 18.461], [10.474, 6.415, 16.916], [1.528, 1.165, 19.063], [6.814, 2.328, 20.638], [10.359, 2.528, 18.537], [1.56, 2.275, 22.581], [7.119, 6.6, 16.89], [3.315, 3.571, 22.22], [1.562, 6.365, 18.984], [6.816, 3.578, 22.224], [3.259, 6.595, 16.911], [5.069, 9.969, 22.64], [1.685, 5.09, 17.289], [10.313, 7.571, 20.623], [3.269, 7.774, 18.561], [8.53, 1.127, 18.985], [1.653, 8.868, 18.44], [8.56, 10.436, 17.268], [3.158, 2.304, 18.421], [6.819, 10.298, 20.827], [8.572, 9.976, 22.638], [6.916, 2.437, 18.452], [3.319, 5.042, 20.828], [1.59, 4.938, 15.248], [6.849, 7.928, 18.406], [10.316, 10.297, 20.817], [6.618, 4.106, 17.318], [3.314, 2.321, 20.632], [0.859, 9.702, 14.5], [5.069, 0.912, 21.118], [10.319, 8.825, 22.206], [1.567, 0.909, 21.106], [10.308, 2.325, 20.627], [1.605, 3.639, 18.719], [10.365, 3.905, 16.974], [8.619, 8.939, 18.75], [8.567, 2.283, 22.59], [5.069, 6.16, 21.117], [8.611, 3.634, 18.764], [3.321, 8.823, 22.21], [6.829, 7.576, 20.632], [3.323, 7.569, 20.628], [3.321, 10.294, 20.82], [5.063, 4.721, 22.648], [8.67, 5.28, 15.184], [3.692, 4.039, 17.343], [1.569, 7.528, 22.576], [5.059, 1.574, 18.84], [0.078, 5.994, 14.567], [8.644, 5.097, 17.342], [8.579, 7.532, 22.589], [6.818, 5.049, 20.835], [6.997, 9.202, 16.802], [8.567, 0.916, 21.112], [1.568, 6.155, 21.11], [5.128, 5.452, 17.004], [5.062, 2.278, 22.594], [8.66, 6.394, 18.936], [5.074, 7.529, 22.587], [8.568, 4.726, 22.645], [10.318, 5.042, 20.824], [5.167, 6.398, 18.863], [6.824, 8.826, 22.216], [10.315, 3.572, 22.216], [1.57, 9.969, 22.631], [7.702, 1.576, 14.926], [0.946, 6.553, 11.79], [2.03, 8.51, 9.355], [7.508, 8.258, 13.175], [10.183, 9.1, 16.794], [1.086, 1.975, 15.3], [8.867, 10.365, 15.064], [6.755, 9.771, 10.367], [7.042, 1.08, 13.276], [7.726, 9.976, 13.627], [1.333, 0.004, 17.603], [4.928, 10.221, 16.27], [3.641, 6.975, 14.951]]}, "structure_after_r2SCAN": {"cell_angstrom": [10.5, 10.5, 28.0], "elements": "Si O Si O O O O O O Si O O O O Si Si O Si O Si O O O O Si O Si Si O O Si O O Si Si Si O O O Si O Si O O O Si Si Si Si O O O O O O O O O O O Si Si O O Si O O Si O O O O O O O Hf Hf O O Hf O O O Hf O O Hf O Hf O O Hf O Hf O O Hf Hf O O Hf O O Hf O O O O Hf Hf Hf O O O O O Hf O Hf O O O O O O O O Hf Hf O O O Hf Hf Hf O O O O O O Hf Hf O Li Li Li O O Pb O O O Li Li Pb Li", "tags": "0001010000110101000111100111100111110110010100100001100100011101111000111121211111212121212121111122121121212222111221222221121112212212122212221111111111111", "positions_angstrom": [[9.522, 5.212, 6.574], [1.116, 10.161, 7.784], [8.882, 2.516, 6.567], [2.293, 9.467, 11.792], [2.77, 6.05, 5.741], [8.36, 3.162, 12.572], [8.828, 3.955, 5.79], [6.67, 3.954, 9.14], [2.35, 8.626, 5.859], [1.227, 9.735, 6.195], [1.735, 7.195, 13.171], [10.307, 5.293, 12.554], [7.623, 1.512, 6.3], [4.288, 8.514, 9.959], [9.323, 7.994, 6.514], [3.376, 4.412, 9.32], [2.025, 3.406, 5.479], [4.542, 7.228, 9.024], [2.175, 1.933, 7.53], [3.132, 0.227, 11.209], [8.452, 1.176, 10.821], [0.806, 1.786, 9.708], [2.602, 1.708, 11.67], [5.944, 7.46, 8.206], [6.15, 8.318, 6.826], [4.686, 10.387, 11.547], [7.546, 7.219, 11.732], [9.842, 7.879, 9.675], [2.825, 0.201, 9.592], [8.635, 5.38, 7.941], [1.447, 2.0, 6.072], [9.856, 7.765, 14.431], [6.188, 2.324, 11.103], [10.441, 9.222, 14.824], [9.533, 4.045, 11.859], [1.486, 2.664, 10.909], [1.71, 0.561, 5.352], [4.268, 3.101, 9.553], [5.977, 7.604, 11.392], [3.375, 7.465, 6.31], [9.518, 6.581, 5.731], [7.495, 1.883, 11.978], [7.717, 8.217, 6.406], [4.182, 5.791, 9.706], [3.365, 7.484, 7.935], [2.111, 4.739, 6.455], [2.406, 8.684, 13.277], [8.258, 4.146, 8.917], [6.875, 0.624, 7.466], [3.033, 4.495, 7.751], [9.944, 7.774, 8.02], [5.907, 6.159, 14.841], [0.302, 2.972, 11.915], [5.924, 9.937, 6.918], [8.842, 2.826, 8.165], [9.596, 9.457, 10.101], [4.935, 7.755, 5.854], [0.576, 4.932, 6.954], [10.242, 9.147, 5.825], [8.502, 7.212, 10.405], [8.273, 10.348, 9.923], [5.806, 2.673, 9.587], [5.98, 1.523, 8.458], [7.621, 5.836, 12.552], [5.482, 9.09, 10.938], [9.07, 4.305, 10.316], [5.478, 9.049, 17.938], [1.67, 0.915, 8.682], [10.326, 1.927, 6.195], [8.086, 10.448, 8.311], [2.109, 4.083, 10.32], [0.75, 7.395, 10.186], [7.728, 1.514, 16.431], [3.852, 8.674, 13.885], [2.148, 4.838, 22.3], [7.789, 6.707, 14.404], [9.153, 6.283, 20.77], [10.836, 1.345, 16.631], [3.275, 1.505, 16.359], [10.967, 7.908, 18.105], [11.079, 6.539, 16.534], [2.094, 1.273, 18.709], [7.396, 2.448, 20.294], [10.926, 2.628, 18.202], [2.142, 2.395, 22.238], [7.632, 6.713, 16.612], [3.897, 3.691, 21.877], [2.133, 6.496, 18.643], [7.398, 3.698, 21.881], [3.814, 6.712, 16.584], [5.651, 10.089, 22.297], [2.257, 5.196, 16.971], [10.895, 7.69, 20.279], [3.844, 7.919, 18.222], [9.106, 1.231, 18.637], [2.224, 8.996, 18.059], [9.158, 10.546, 16.926], [3.712, 2.421, 18.088], [7.401, 10.418, 20.484], [9.154, 10.095, 22.295], [7.489, 2.537, 18.144], [3.901, 5.162, 20.485], [2.084, 4.895, 14.939], [7.397, 8.072, 18.1], [10.898, 10.417, 20.473], [7.154, 4.213, 17.068], [3.896, 2.44, 20.289], [1.346, 9.616, 14.135], [5.651, 1.032, 20.775], [10.901, 8.944, 21.863], [2.149, 1.029, 20.762], [10.89, 2.444, 20.283], [2.165, 3.755, 18.395], [10.886, 4.054, 16.717], [9.193, 9.059, 18.413], [9.149, 2.402, 22.246], [5.651, 6.28, 20.773], [9.159, 3.724, 18.492], [3.902, 8.943, 21.867], [7.411, 7.696, 20.288], [3.905, 7.689, 20.284], [3.903, 10.414, 20.476], [5.645, 4.841, 22.305], [9.125, 5.288, 14.974], [4.242, 4.148, 17.044], [2.151, 7.647, 22.232], [5.626, 1.647, 18.463], [0.52, 5.996, 14.36], [9.145, 5.174, 17.089], [9.161, 7.652, 22.245], [7.4, 5.168, 20.491], [7.565, 9.327, 16.467], [9.149, 1.036, 20.768], [2.15, 6.275, 20.766], [5.654, 5.558, 16.731], [5.644, 2.398, 22.25], [9.261, 6.514, 18.604], [5.656, 7.648, 22.243], [9.15, 4.846, 22.302], [10.9, 5.162, 20.481], [5.716, 6.529, 18.561], [7.406, 8.945, 21.873], [10.896, 3.692, 21.873], [2.152, 10.089, 22.288], [8.249, 1.734, 14.573], [1.116, 6.302, 11.541], [2.131, 8.579, 9.855], [7.81, 8.256, 12.973], [10.709, 9.182, 16.435], [1.691, 2.18, 14.934], [9.391, 10.44, 14.702], [6.846, 9.713, 10.37], [7.157, 1.001, 13.237], [8.054, 9.962, 13.479], [1.936, 0.149, 17.204], [5.678, 10.572, 16.088], [4.228, 7.023, 14.577]]}, "run_times": ["melt and quench of 2 cells with the learned potential PET-MAD, 64 runs (157 atoms): 3,296 to 5,521 s each on 4 vCPUs (AMD EPYC, Intel Xeon).", "r²SCAN relaxation, 126 runs (157 atoms): 100 to 691 s each on 16 vCPUs (AMD EPYC, Intel Xeon).", "HSE06 single point, 4 runs (157 atoms): 333 to 671 s each on 16 vCPUs (AMD EPYC, Intel Xeon)."]}